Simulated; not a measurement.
{"material": "amorphous Ge₃₁As₁₉Se₅₀", "family": "infrared chalcogenide glasses", "design": {"base": "Se", "second": "As", "second_percent": 19, "third": "Ge", "third_percent": 31, "fourth": null, "fourth_percent": 0}, "nominal_atomic_percent": {"As": 19.0, "Ge": 31.0, "Se": 50.0}, "method": "One cell of this glass, which learned potentials quenched from the melt and DFT then relaxed. One cell's values scatter about the glass's. The melts were cooled under a load, which was chosen to bring six trial glasses near their measured densities. So fast a quench leaves more disorder than a real glass has, and the composition may really crystallise or unmix. VASP then calculated the cells in r²SCAN+rVV10 at one k-point, without spin. A cell counts as relaxed if no force is over 0.15 eV/Å. A learned potential proposes how the ions follow a strain or a field, and directions in which it slides are pinned. That can leave one cell's modulus a fifth too high. The moduli are Voigt's averages, an upper bound. Neighbours are counted within 0.4 Å of the sum of their covalent radii but not across four-membered rings, and their means are over the atoms. The mean bond length averages each kind of bond's median. The formation energy is from the elements' crystals and molecules, whose runs had their own cutoff and k-meshes, with no correction. The electrons' responses are plain r²SCAN's. The spectrum is of independent electrons on a finer mesh, with the empty bands raised by HSE06's shift. Tauc's line is fitted where α is 100,000 to 400,000 per cm. The index is at 1550 nm, from that spectrum alone. The index leaves out the defects' absorption, below the Tauc gap or under 0.25 eV in r²SCAN. A nearly gapless cell's index can be a fifth from the others'.", "check_against_measurements": {"summary": "Against measurements on chalcogenide films and glasses, this method's mean error, and its root-mean-square error in a change, were: density 3% low and 4% (32 cases, and 1 with no value); Young's modulus 14% low and 20% (32 cases); index 7% high and 11% (18 cases); dielectric constant κ 4% high and 24% (8 cases, and 2 with no value); Tauc gap 22% low and 29% (27 cases). Over amorphous materials of all sorts, they were 1% high and 2% for 50 bond lengths, and 1% high and 13% for 53 coordination numbers. Between like materials the Tauc gap did no better than predicting no change. There were too few cases to judge dielectric constant κ. No formation energy or thermal conductivity was compared.", "properties": {"density": {"bar": "met", "least_change_taken_as_resolved": "10%"}, "Young's modulus": {"bar": "missed, with an error in a change of 20%, against a bar of 13% and 44% for predicting no change", "least_change_taken_as_resolved": "22%"}, "refractive index": {"bar": "missed, with an error in a change of 11%, against a bar of 3.5% and 22% for predicting no change", "least_change_taken_as_resolved": "13%"}, "mean bond length": {"bar": "missed, with an error in a change of 2.7% among films, against a bar of 2% and 22% for predicting no change", "least_change_taken_as_resolved": "4%"}, "mean coordination number": {"bar": "missed, with an error in a change of 13% (15% among films), against a bar of 10% and 69% for predicting no change", "least_change_taken_as_resolved": "17%"}}, "failed": {"Tauc gap, between like materials": "an error in a change of 29%, against a bar of 9% and 24% for predicting no change"}}, "atoms_in_the_cell": {"As": 20, "Ge": 32, "Se": 52}, "density_g_per_cm3": 4.418, "youngs_modulus_gpa": 20.817, "mean_coordination": 2.788, "mean_bond_length_angstrom": 2.419, "formation_energy_ev_per_atom": -0.111, "static_dielectric_constant": 10.746, "refractive_index": 2.921, "tauc_gap_ev": 1.244, "bulk_modulus_gpa": 17.125, "shear_modulus_gpa": 8.023, "electronic_dielectric_constant": 7.949, "hse06_gap_between_levels_at_gamma_ev": 1.173, "failures": [], "structure_from_the_learned_potential": {"cubic_cell_side_angstrom": 14.381, "positions_angstrom": {"As": [[9.787, 5.29, 1.797], [6.251, 12.625, 11.419], [13.681, 11.438, 9.852], [4.286, 11.624, 6.116], [13.352, 10.616, 4.061], [6.977, 2.914, 4.941], [5.369, 8.42, 5.52], [4.664, 6.748, 1.847], [8.89, 0.436, 2.691], [10.638, 11.94, 5.632], [7.05, 10.563, 12.605], [10.915, 10.155, 3.892], [4.577, 3.366, 0.103], [12.68, 12.045, 12.235], [13.117, 12.447, 5.71], [10.573, 5.942, 12.789], [14.151, 12.065, 2.186], [1.304, 13.288, 3.786], [3.731, 9.424, 7.129], [13.031, 6.173, 12.645]], "Ge": [[0.891, 9.368, 5.118], [2.491, 2.279, 13.634], [8.344, 6.627, 3.308], [1.376, 5.111, 0.508], [0.015, 10.312, 12.747], [10.591, 3.592, 11.845], [10.98, 5.079, 5.105], [13.013, 10.76, 7.482], [6.3, 8.298, 0.812], [12.047, 6.341, 2.029], [1.541, 13.26, 11.939], [9.173, 11.866, 13.051], [7.662, 0.628, 7.496], [6.44, 7.017, 11.272], [6.823, 0.62, 4.061], [2.484, 0.883, 7.813], [13.925, 8.175, 13.895], [9.899, 6.152, 10.414], [3.756, 8.195, 3.613], [9.27, 1.684, 13.065], [0.925, 4.744, 8.469], [10.668, 11.74, 2.025], [5.146, 2.748, 6.58], [3.908, 4.966, 9.261], [14.059, 2.776, 5.941], [6.221, 1.617, 14.019], [2.474, 11.221, 4.48], [4.853, 0.296, 2.522], [1.494, 3.222, 2.733], [8.084, 12.128, 9.814], [5.23, 10.048, 8.998], [12.831, 4.522, 9.021]], "Se": [[1.621, 4.214, 12.621], [7.36, 10.639, 8.107], [11.829, 6.678, 9.082], [10.308, 3.591, 3.352], [8.261, 2.204, 0.956], [8.761, 2.421, 6.411], [6.219, 5.499, 3.155], [12.657, 2.942, 10.791], [14.235, 8.739, 7.152], [10.696, 10.303, 7.442], [13.687, 2.21, 3.745], [12.845, 6.25, 4.257], [7.215, 1.645, 11.88], [1.612, 7.317, 4.203], [9.229, 14.055, 8.962], [9.119, 3.964, 10.016], [4.786, 8.661, 10.957], [3.209, 10.193, 2.484], [3.252, 1.728, 5.609], [1.748, 7.469, 14.32], [5.607, 10.469, 0.122], [2.156, 6.594, 9.324], [8.426, 12.592, 2.048], [12.733, 8.543, 1.553], [11.838, 3.547, 6.91], [0.12, 9.338, 10.544], [3.161, 0.602, 12.014], [2.132, 11.33, 13.182], [4.91, 5.074, 7.121], [7.389, 6.958, 13.503], [13.826, 14.037, 12.718], [12.253, 13.529, 2.333], [14.374, 1.07, 7.511], [9.907, 11.072, 10.883], [2.384, 3.04, 9.406], [5.754, 1.545, 8.57], [8.183, 7.639, 9.764], [1.04, 4.705, 6.134], [9.121, 6.514, 5.593], [5.691, 13.871, 0.422], [2.943, 13.379, 2.026], [7.14, 13.432, 5.799], [5.41, 4.848, 11.092], [13.176, 4.885, 0.34], [4.447, 2.677, 2.371], [10.711, 10.541, 14.325], [1.172, 12.858, 9.557], [4.437, 12.054, 10.008], [10.354, 14.025, 13.333], [8.043, 8.802, 2.423], [0.939, 1.654, 0.935], [6.01, 10.622, 4.769]]}}, "structure_relaxed_by_dft": {"cubic_cell_side_angstrom": 14.391, "positions_angstrom": {"As": [[9.992, 5.296, 1.481], [6.313, 12.484, 11.502], [13.913, 11.622, 9.688], [4.258, 11.584, 6.124], [13.119, 10.545, 4.388], [6.977, 2.846, 4.883], [5.372, 8.441, 5.401], [4.663, 6.805, 1.737], [8.725, 0.277, 2.742], [10.092, 11.08, 5.734], [7.173, 10.38, 12.521], [10.866, 9.86, 3.705], [4.604, 3.392, 0.353], [12.835, 12.145, 11.954], [12.435, 11.917, 6.268], [10.9, 6.705, 12.849], [14.029, 12.009, 2.586], [1.031, 13.205, 4.321], [3.755, 9.349, 7.116], [13.327, 6.679, 12.53]], "Ge": [[0.762, 9.2, 5.213], [2.548, 2.606, 13.605], [8.409, 6.407, 3.072], [1.783, 5.545, 0.427], [0.24, 10.643, 12.728], [10.959, 4.009, 12.528], [11.144, 4.877, 4.797], [12.324, 9.987, 7.941], [6.404, 8.203, 0.708], [12.226, 6.481, 1.819], [1.526, 13.664, 12.042], [9.281, 11.668, 12.962], [7.66, 0.618, 7.513], [6.529, 6.938, 11.19], [6.678, 0.517, 4.126], [2.498, 0.976, 7.892], [14.247, 8.537, 13.921], [10.027, 6.305, 10.603], [3.727, 8.29, 3.502], [9.152, 1.657, 13.07], [0.935, 4.923, 8.331], [10.608, 11.624, 1.958], [5.177, 2.766, 6.559], [3.96, 5.023, 9.197], [14.137, 2.765, 5.938], [6.045, 1.464, 14.255], [2.305, 11.093, 4.646], [4.55, 0.346, 2.808], [1.314, 3.35, 2.61], [8.095, 12.064, 9.816], [5.236, 9.989, 9.008], [12.897, 4.669, 8.997]], "Se": [[1.949, 4.624, 12.543], [7.307, 10.677, 8.069], [11.771, 6.723, 8.978], [10.677, 3.506, 2.891], [8.062, 2.02, 1.124], [8.762, 2.372, 6.366], [6.192, 5.458, 3.028], [12.702, 3.274, 10.812], [14.353, 8.626, 7.33], [10.333, 8.963, 6.81], [13.98, 1.906, 3.784], [12.929, 6.241, 4.086], [6.871, 1.472, 12.085], [1.627, 7.287, 4.057], [9.194, 14.041, 9.011], [9.098, 4.175, 10.892], [4.811, 8.537, 10.927], [3.098, 10.365, 2.521], [3.281, 1.729, 5.607], [2.117, 7.888, 14.154], [5.703, 10.352, 0.028], [2.281, 6.717, 9.205], [8.335, 12.476, 1.926], [13.08, 8.7, 1.607], [11.9, 3.539, 6.72], [0.542, 9.624, 10.582], [3.211, 0.938, 12.017], [2.165, 11.84, 13.436], [4.928, 5.1, 7.025], [7.435, 6.773, 13.451], [13.693, 14.243, 12.585], [12.123, 13.451, 2.324], [0.021, 1.171, 7.627], [9.973, 10.958, 10.742], [2.348, 3.2, 9.355], [5.763, 1.592, 8.562], [8.252, 7.637, 9.719], [1.093, 4.715, 5.988], [9.116, 6.021, 5.324], [5.223, 13.818, 0.692], [2.483, 13.641, 2.449], [7.091, 13.381, 5.876], [5.558, 4.755, 10.924], [13.562, 5.231, 0.118], [4.115, 2.759, 2.611], [10.751, 10.362, 14.309], [1.412, 13.133, 9.719], [4.44, 11.943, 10.137], [10.167, 13.892, 13.195], [8.099, 8.658, 2.372], [0.825, 1.924, 0.664], [5.98, 10.667, 4.696]]}}, "run_times": ["melt and quench on a learned NEP in LAMMPS, and an anneal on PET-MAD-S 1.6, 6 runs (96 to 104 atoms): 944 to 1,083 s each on 4 vCPUs (AMD EPYC).", "r²SCAN+rVV10 relaxation in VASP, 6 runs (96 to 104 atoms): 519 to 1,645 s each on 16 vCPUs (AMD EPYC, Intel Xeon).", "r²SCAN response to a field in VASP, 4 runs (96 to 104 atoms): 1,983 to 3,139 s each on 16 vCPUs (AMD EPYC).", "r²SCAN+rVV10 force constants in VASP, 4 runs (96 to 104 atoms): 360 to 1,932 s each on 16 vCPUs (AMD EPYC, Intel Xeon).", "r²SCAN+rVV10 elastic constants in VASP, 6 runs (96 to 104 atoms): 647 to 1,002 s each on 16 vCPUs (AMD EPYC, Intel Xeon).", "HSE06 levels in VASP, 4 runs (96 to 104 atoms): 138 to 242 s each on 16 vCPUs (AMD EPYC, Intel Xeon).", "r²SCAN optical spectrum in VASP, 4 runs (96 to 104 atoms): 487 to 743 s each on 16 vCPUs (AMD EPYC, Intel Xeon)."]}